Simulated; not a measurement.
{"material": "AlN with Ca on 16.7% of the cation sites and Sn on 16.7% of the cation sites, stress-free", "series": ["AlN with 8 Ca on cation sites and 8 X on cation sites, in a cell of 48 formula units, stress-free: the element X changes", "AlN with 8 X on cation sites and 8 Sn on cation sites, in a cell of 48 formula units, stress-free: the element X changes", "AlN with n Ca on cation sites and n Sn on cation sites, in a cell of 48 formula units, stress-free: the number n changes"], "method": "Plane-wave PAW DFT in our DFT code, with static nuclei, in a neutral periodic cell of 48 formula units, Al32Ca8Sn8N48. Structures were searched with the learned potential PET-MAD, which also proposed the steps, and relaxed on r²SCAN+rVV10's forces at the k-point (¼, ¼, ¼). Values in r²SCAN, PBEsol and LDA are each relaxed again in that functional, on its own lattice, and HSE06's are single points on the r²SCAN+rVV10 structures. Energies, gaps and charges are taken on four k-points that include Γ, after a search for lower electronic states, which also tries spin in the main method, and in the others if the gap is narrow. A gap is between the last filled and the first empty level there, a defect's included. The smooth cutoff is centred at 570 eV, or 510 eV in HSE06. The cell's size and c/a are free, and it keeps its hexagonal shape. The cations are in one fixed quasi-random arrangement. Coordinations are Hoppe's effective ones, with their weighted bond lengths. The dopants' and vacancies' sites aren't searched again in the reversed state, so it can differ in energy. Uniform reversal is a climbing elastic band on which the columns of atoms along c are held in step. The atoms are otherwise free. A barrier is its top over the starting state. That top wasn't tested for a second unstable direction, so a lower way may lie beside it. The polarisation is half the charge that a reversal moves along c, by Berry phases. Those phases, and the images' and the reversed state's energies, are at (¼, ¼, ¼). The steepest slope is the field along c at which the band's own path would run downhill throughout. Nothing is relaxed in a field, so it only estimates the intrinsic coercive field. Real films switch by nuclei and moving walls, at lower fields. The free path holds no atoms, and its barrier depends on the cell's size. It was searched with PET-MAD, on which its way between the saddles rests. The other methods have only the saddle that is highest in the main one.", "known_errors": ["The checks against measurements give mean differences, for r²SCAN+rVV10 unless another method is named. Our marks were set beforehand. A value's is in brackets, and changes between compositions or stresses have to be within 50% of their size, with 80% going the right way.", "The polarisation, against the remanent one of AlScN, AlBN, AlYN, AlGdN, GaScN and ZnMgO films: 7% off on 15 values (mark 10%); the changes are 37% off; 6 of 6 go the right way. This met our marks.", "The steepest slope of a uniform reversal's energy against its polarisation, in stress-free cells, against alloy films' coercive fields: 4.0 times as large on 9 values (mark 50%). This missed our marks. In clamped AlScN it's 6 times. Films switch by nuclei and moving walls.", "That slope's relative changes, against those of coercive fields: the changes are 39% off; 12 of 14 go the right way. This met our marks.", "Barriers have no measured values. Other dopants weren't checked, nor the effects of vacancies.", "VASP's r²SCAN+rVV10 differs by 1% on 6 barriers (of 228 meV per formula unit on average).", "In undoped crystals, on 24 barriers (of 409 meV per formula unit on average), the differences from the RPA are 3% for r²SCAN+rVV10, 4% for r²SCAN, 8% for PBEsol, 4% for LDA and 2% for HSE06.", "The free path is searched twice, the second time harder, and the lower sound one is kept. ", "Our DFT code warns that the Berry phases' mesh is coarse, but 2×2×4 k-points changed 7 polarisations by 0.2% at most.", "Another quasi-random arrangement of the dopants changed 12 uniform barriers by 4% on average, and 19 meV per formula unit at most."], "starting_state": {"r²SCAN+rVV10": {"a_A": 3.275, "c_A": 5.222, "c_over_a": 1.594, "mean_u": 0.3833, "least_and_most_buckling_of_a_column_A": [0.26, 0.79], "volume_per_cation_site_A3": 24.25, "by_element": {"Al": {"coordination": 3.9, "bond_A": 1.908, "bader_charge_e": 2.49}, "Ca": {"coordination": 4.0, "bond_A": 2.269, "bader_charge_e": 1.44}, "Sn": {"coordination": 4.0, "bond_A": 2.061, "bader_charge_e": 1.99}, "N": {"coordination": 3.5, "bond_A": 1.945, "bader_charge_e": -2.23}}}, "gap_eV": {"r²SCAN+rVV10": 1.39, "HSE06": 2.17}}, "uniform_reversal": {"by the layered hexagonal structure": {"motion": "Each buckled layer flattens, and buckles the other way.", "barrier_meV_per_formula_unit": {"r²SCAN+rVV10": 248.9, "r²SCAN": 259.8, "PBEsol": 210.8, "LDA": 207.6, "HSE06": 253.6}, "polarisation_uC_per_cm2": {"r²SCAN+rVV10": 120.1, "r²SCAN": 119.8, "PBEsol": 119.5, "LDA": 121.4}, "steepest_slope_as_a_field_there_and_back_MV_per_cm": {"r²SCAN+rVV10": [29.7, 27.5], "r²SCAN": [31.0, 28.7], "PBEsol": [25.6, 23.7], "LDA": [25.9, 23.7]}, "reversed_state's_energy_meV_per_formula_unit": {"r²SCAN+rVV10": -14.0, "r²SCAN": -12.9, "PBEsol": -12.3, "LDA": -13.6}, "r²SCAN+rVV10": {"anions'_mean_travel_against_the_cations_A": 1.213, "effective_charge_of_an_anion_over_that_travel_e": -3.0, "images": {"charge_switched_uC_per_cm2": [0.0, 6.3, 16.0, 30.3, 50.5, 77.7, 107.4, 152.5, 186.1, 208.8, 223.8, 233.6, 240.2], "energy_meV_per_formula_unit": [0.0, 14.6, 56.2, 117.9, 184.3, 233.9, 249.1, 225.0, 168.3, 99.4, 38.8, -0.1, -14.0], "largest_force_left_eV_per_A": 0.03}}, "top": {"r²SCAN+rVV10": {"a_A": 3.462, "c_A": 4.442, "c_over_a": 1.283, "mean_u": 0.4884, "least_and_most_buckling_of_a_column_A": [0.01, 0.08], "volume_per_cation_site_A3": 23.05, "by_element": {"Al": {"coordination": 4.1, "bond_A": 1.961, "bader_charge_e": 2.5}, "Ca": {"coordination": 4.8, "bond_A": 2.264, "bader_charge_e": 1.41}, "Sn": {"coordination": 4.6, "bond_A": 2.103, "bader_charge_e": 2.09}, "N": {"coordination": 4.0, "bond_A": 2.007, "bader_charge_e": -2.25}}}, "gap_eV": {"r²SCAN+rVV10": 1.29, "HSE06": 2.08}}}}, "lowest_free_path_found": {"search": "PET-MAD relaxed 10 paths, towards 1 reversed state. The one that was kept, by its r²SCAN+rVV10 top, began as the route by the layered hexagonal structure, taken by single columns. It has 20 high summits in PET-MAD, of which r²SCAN+rVV10 refined 1.", "barrier_meV_per_formula_unit": {"r²SCAN+rVV10": 62.6, "r²SCAN": 61.1, "PBEsol": 59.0, "LDA": 60.8, "HSE06": 59.8}, "r²SCAN+rVV10": {"barrier_eV_per_cell": 3.0, "barrier_over_the_lowest_uniform_one": 0.25, "columns_at_the_top": {"under a fifth of the way": 4, "on their way": 2, "over four fifths of the way": 18}}, "top": {"r²SCAN+rVV10": {"a_A": 3.283, "c_A": 5.241, "c_over_a": 1.596, "mean_u": 0.5643, "least_and_most_buckling_of_a_column_A": [-0.76, 0.75], "volume_per_cation_site_A3": 24.46, "by_element": {"Al": {"coordination": 3.9, "bond_A": 1.908, "bader_charge_e": 2.49}, "Ca": {"coordination": 3.9, "bond_A": 2.274, "bader_charge_e": 1.44}, "Sn": {"coordination": 4.0, "bond_A": 2.057, "bader_charge_e": 2.01}, "N": {"coordination": 3.5, "bond_A": 1.941, "bader_charge_e": -2.23}}}, "gap_eV": {"r²SCAN+rVV10": 1.42, "HSE06": 2.23}}}, "changes": {"from": "AlN, stress-free", "the barrier to uniform reversal by the layered hexagonal structure, in meV per formula unit": {"r²SCAN+rVV10": 22.7, "r²SCAN": 25.0, "PBEsol": 16.3, "LDA": 13.5, "HSE06": 30.0, "methods_agree_on_the_sign": "yes"}, "the barrier on the lowest free path found, in meV per formula unit": {"r²SCAN+rVV10": -32.4, "r²SCAN": -30.3, "PBEsol": -33.5, "LDA": -35.2, "HSE06": -32.2, "methods_agree_on_the_sign": "yes"}, "the polarisation that reverses by the layered hexagonal structure, in μC/cm²": {"r²SCAN+rVV10": -14.9, "r²SCAN": -14.9, "PBEsol": -14.3, "LDA": -14.6, "methods_agree_on_the_sign": "yes"}}, "r²SCAN+rVV10_structure_at_the_top_by_the_layered_hexagonal_structure": {"cell_A": [[10.385, 0.0, 0.0], [0.0, 11.991, 0.0], [0.0, 0.0, 8.884]], "fractional_positions": {"Al": "0.9989 0.0138 0.9759; 0.1592 0.2478 0.9778; 0.9971 0.1627 0.2335; 0.9929 0.0043 0.4714; 0.1592 0.2481 0.4708; 0.9974 0.1683 0.7136; 0.1532 0.4098 0.7179; 0.9868 0.6704 0.2326; 0.1628 0.9368 0.2229; 0.9923 0.5001 0.4828; 0.9823 0.6688 0.7155; 0.1579 0.9230 0.7259; 0.3292 0.1680 0.2301; 0.5077 0.4119 0.2282; 0.5043 0.2484 0.4764; 0.3326 0.4946 0.9674; 0.5079 0.7391 0.9538; 0.5095 0.9171 0.2295; 0.5215 0.7508 0.4927; 0.5125 0.9056 0.7223; 0.8388 0.2464 0.9590; 0.6697 0.1645 0.2401; 0.6761 0.9953 0.4766; 0.8342 0.2438 0.4863; 0.6741 0.1618 0.7084; 0.8350 0.4112 0.7165; 0.6652 0.4942 0.9553; 0.8366 0.9284 0.2222; 0.6741 0.5003 0.4915; 0.8295 0.7601 0.4826; 0.6810 0.6647 0.7257; 0.8404 0.9265 0.7252", "Ca": "0.1636 0.4117 0.2243; 0.3445 0.9950 0.9721; 0.3453 0.0004 0.4759; 0.3239 0.1590 0.7212; 0.5026 0.4160 0.7190; 0.3283 0.6800 0.7203; 0.6665 0.0077 0.9718; 0.8228 0.7630 0.9721", "Sn": "0.9992 0.4963 0.9655; 0.1588 0.7568 0.9719; 0.1540 0.7581 0.4751; 0.5027 0.2535 0.9683; 0.3411 0.6691 0.2202; 0.3304 0.4918 0.4820; 0.8284 0.4063 0.2293; 0.6720 0.6637 0.2200", "N": "0.9940 0.0077 0.2230; 0.1560 0.2285 0.2228; 0.9942 0.1661 0.4717; 0.1464 0.4150 0.4809; 0.0055 0.0084 0.7121; 0.1410 0.2571 0.7121; 0.9987 0.1726 0.9639; 0.1706 0.4108 0.9560; 0.9789 0.5151 0.2221; 0.1537 0.7454 0.2198; 0.9866 0.6605 0.4720; 0.1446 0.9224 0.4464; 0.9913 0.5016 0.7156; 0.1282 0.7648 0.7167; 0.9999 0.6620 0.9629; 0.1460 0.9230 0.9889; 0.3416 0.9977 0.2228; 0.5108 0.2506 0.2241; 0.3324 0.1966 0.4494; 0.5161 0.4161 0.4559; 0.3320 0.9532 0.7187; 0.5196 0.2345 0.7080; 0.3240 0.1865 0.9902; 0.4995 0.4270 0.9791; 0.3546 0.4983 0.2173; 0.5079 0.7564 0.2222; 0.3399 0.6750 0.4607; 0.5311 0.9017 0.4710; 0.3054 0.4919 0.7184; 0.5298 0.7447 0.7119; 0.3359 0.6610 0.9780; 0.5139 0.8861 0.9655; 0.6716 0.0032 0.2378; 0.8359 0.2386 0.2227; 0.6720 0.1678 0.4672; 0.8333 0.4130 0.4759; 0.6746 0.0018 0.7012; 0.8346 0.2494 0.7109; 0.6792 0.1887 0.9674; 0.8274 0.4081 0.9604; 0.6633 0.4918 0.2150; 0.8394 0.7626 0.2346; 0.6748 0.6591 0.4650; 0.8402 0.9196 0.4743; 0.6928 0.5079 0.7185; 0.8301 0.7545 0.7010; 0.6515 0.6467 0.9685; 0.8545 0.9365 0.9601"}}, "run_times": ["one route's r²SCAN+rVV10 relaxations and elastic bands in our DFT code, with starts and steps from PET-MAD (96 atoms): 595 s on 8 vCPUs (AMD EPYC 9755).", "a search for paths with PET-MAD, and its r²SCAN+rVV10 saddles in our DFT code, 2 runs (96 atoms): 2,578 to 6,820 s each on 16 vCPUs (AMD EPYC 9755).", "r²SCAN+rVV10 single points in our DFT code, with a search for lower electronic states and Bader charges (96 atoms): 511 s on 8 vCPUs (AMD EPYC 9755).", "the phases, bands and saddle relaxed again in r²SCAN, in our DFT code, with steps from PET-MAD (96 atoms): 647 s on 8 vCPUs (AMD EPYC 9755).", "r²SCAN single points in our DFT code, with a search for lower electronic states (96 atoms): 111 s on 8 vCPUs (AMD EPYC 9755).", "the phases, bands and saddle relaxed again in PBEsol, in our DFT code, with steps from PET-MAD (96 atoms): 357 s on 8 vCPUs (AMD EPYC 9755).", "PBEsol single points in our DFT code, with a search for lower electronic states (96 atoms): 110 s on 8 vCPUs (AMD EPYC 9755).", "the phases, bands and saddle relaxed again in LDA, in our DFT code, with steps from PET-MAD (96 atoms): 328 s on 8 vCPUs (AMD EPYC 9755).", "LDA single points in our DFT code, with a search for lower electronic states (96 atoms): 73 s on 8 vCPUs (AMD EPYC 9755).", "HSE06 single points in our DFT code, with a search for lower electronic states (96 atoms): 76 s on one H100.", "r²SCAN+rVV10 single points in our DFT code, with a search for lower electronic states and Berry phases (96 atoms): 167 s on 8 vCPUs (AMD EPYC 9755).", "r²SCAN single points in our DFT code, with a search for lower electronic states and Berry phases (96 atoms): 232 s on 8 vCPUs (AMD EPYC 9755).", "PBEsol single points in our DFT code, with a search for lower electronic states and Berry phases (96 atoms): 113 s on 8 vCPUs (AMD EPYC 9755).", "LDA single points in our DFT code, with a search for lower electronic states and Berry phases (96 atoms): 121 s on 8 vCPUs (AMD EPYC 9755)."]}